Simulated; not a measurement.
{"step": "Ru(PhEt)(chd)* + O* → Ru(chd)* + cyclo[C(CH2CH3)(O)CHCHCHCHCH]*", "covered_by": "O*, 8 in the cell, or 5.0 a nm²", "abbreviations": {"PhEt": "ethylbenzene, C8H10", "chd": "1,3-cyclohexadiene, C6H8"}, "face": "Ru(0001)", "about": "Part of a network of reactions for the thermal atomic layer deposition of Ru on itself. The slab was cut from the crystal at rev-vdW-DF2's lattice (a = 2.711, c = 4.276 Å), and is 6.4 Å thick, with its lowest 50% of atoms held. In rev-vdW-DF2's tests of this slab with Cl, CO and an adatom, a finer k-mesh than the energies' moved an energy of adsorption by up to 0.01 eV (0.5%), a wider cell (where the site was the same) by 0.01 eV (0.6%), and more held layers by 0.07 eV (3.3%), where the percentages are of those energies' mean size.", "method": "Plane-wave PAW DFT in our DFT code. rev-vdW-DF2 made the structures and vibrations, from starts that learned potentials proposed, and r²SCAN+rVV10, optB88-vdW and RPBE are single points on those structures. optB88-vdW is close kin to rev-vdW-DF2, so their agreement shows little. RPBE has no dispersion, so it binds large fragments too weakly, to the slab and to each other. A star marks what is adsorbed. Energies are electronic, with no zero-point energy unless they say so. PET-MAD ran with D3 dispersion. The slab is Ru100, with its lowest 50 atoms held, in a cell of 1.59 nm² by 27.5 Å, with a dipole correction. Its k-mesh is 2×2 shifted for structures and 3×3 shifted for energies, which are extrapolated from a Gaussian smearing of 0.2 eV. Each energy had a search for lower electronic states. rev-vdW-DF2's also tested for a magnet, and the other methods have spin only where it found one. In a bond or a structure the slab's atoms are marked (s) and the layer's (l), and z is from the slab's highest atom under the layer alone. Atoms count as bonded within 1.22 times the sum of their covalent radii plus 0.1 Å, and hollows of different stacking aren't told apart. Wavenumbers are with the slab held still, so by the reduced mass the stretch of a bond to one of its atoms is too low, by up to about half where that atom is much the lighter. The layer is held still too, so the stretch of a heavy atom's bond to one of its light atoms can be several times too low. The layer's copies are spectators, and whatever the equation names is added to them. Every structure has that same count, which stay whole on the slab but are arranged anew, and its energy is taken against the layer alone, as its own search arranged it, which needn't be the lowest way. What is added can squeeze the spectators into the rest of a small cell, which can cost more than on a wide face at this coverage. Only a metal atom that is added, bare or in a complex, may bond to spectators, and not if one of its ligands is their like. Any other bond to one counts as another species, and so as another step. Whether such a layer would form, or last at a process's temperature, isn't tested here. Each reactant and product is at its lowest found, in a cell of its own with the whole layer. But Ru(PhEt)(chd)* was sought by landing the free molecule, so a lower form may lie behind a barrier. A path may pass through such a form, and the values still count from the given one.", "the_layer_alone_in_rev-vdW-DF2": {"copies_by_their_bonds": {"O to 3 Ru": 8}}, "search": "The learned potential PET-MAD began 64 scans, and refined the lowest. DFT tried 4 of its lowest paths, and a lower one may exist. Moves between sites, of the spectators too, are taken to be faster than the step.", "known_errors": ["Against 15 barriers of small molecules on Ru, Rh, Ir and NiAl, derived from measurements (three are those of functionals that match molecular beams, one of them RPBE), the mean absolute error was 0.41 eV (46% of the mean size) in rev-vdW-DF2, 0.50 (55%) in r²SCAN+rVV10, 0.35 (39%) in optB88-vdW and 0.16 (18%) in RPBE. On average rev-vdW-DF2 put the 7 from the gas 0.56 eV (77%) too low, the 5 splittings on the surface 0.29 eV (31%) too low and the 3 recombinations 0.28 eV (22%) too high. In rev-vdW-DF2, 29 differences between them of over 0.2 eV (0.87 on average) were 58% off, and 86% had the right sign. So rev-vdW-DF2 missed our pass mark (0.2 eV and 25%, with differences under 50% off and 85% right in sign). RPBE met it. Trends between faces are barely tested. No measured case had a halogen, a precursor or a large ligand, or was on Mo or a silicide.", "In all 26 whole reactions that were checked against tabulated enthalpies (of metal halides, carbonyls and RuO₄), all four methods put the way from the gaseous precursor to the film too far uphill, by a mean 1.6 to 1.9 eV a molecule (47% to 57% of the mean size). Their spread doesn't show this error, and how it's shared among the steps is unknown.", "That check is of clean faces. Among spectators only two values were checked, water's binding among O on Ru and CO's barrier to burning among O on Rh (with 0.44 of a layer, against the measured 0.5), and the mean absolute error was 0.18 eV (20% of the mean size) in rev-vdW-DF2, 0.33 (37%) in r²SCAN+rVV10, 0.18 (21%) in optB88-vdW and 0.27 (30%) in RPBE. These are too few for a pass.", "A lower arrangement may exist. A fragment that is no step's reactant has seldom had such a start.", "Of 161 random states and tops on covered faces, a search twice as long from another seed found one lower by over 0.1 eV for 29 (18%), by 1.12 eV at most, and only a higher one for 25. It found one for 1 of the 2 that had none.", "In 14 random cases with no spin in the narrower cells, VASP's r²SCAN+rVV10 gave the saddles' heights over their two ends within 0.008 eV of this program's on average (1.0% of their mean size), and 0.04 eV at worst."], "outcome": "On the lowest proposed path DFT couldn't converge this step's saddle, so the barrier is only an estimate, which may be too high or too low. The top is no stationary point: DFT relaxed it with its reacting coordinates held where PET-MAD's path was highest, and with springs on any other bond within the adsorbate that was about to part. Its distances from the slab were held too, as a first relaxation slid away from that point or was otherwise unsound. ", "in_rev-vdW-DF2": {"apart": {"Ru(PhEt)(chd)*": "C to 1 Ru (×3)", "O*": "O to 3 Ru"}, "at_the_top": {"bonds_to_the_slab_Å": {"C10–Ru(s)": [2.35], "C12–Ru(s)": [2.4, 2.43], "C14–Ru(s)": [2.21], "O34–Ru(s)": [1.99, 1.99, 2.02]}, "own_bonds_Å": {"C2–C6": 1.52, "C6–C9": 1.5, "Ru1–C10": 2.45, "C9–C10": 1.42, "C10–C12": 1.46, "C12–C14": 1.46, "C14–C16": 1.43, "C9–C18": 1.41, "C16–C18": 1.4, "Ru1–C20": 2.08, "Ru1–C22": 2.08, "C20–C22": 1.44, "Ru1–C24": 2.07, "C22–C24": 1.45, "C24–C26": 1.51, "C26–C29": 1.54, "Ru1–C32": 2.1, "C20–C32": 1.44, "C29–C32": 1.52}, "bader_charge_e": -0.64, "bader_charges_e": {"Ru1": 0.5, "C2": 0.01, "C6": 0.04, "C9": -0.02, "C10": -0.22, "C12": -0.19, "C14": -0.11, "C16": -0.03, "C18": -0.01, "C20": -0.1, "C22": -0.11, "C24": -0.07, "C26": 0.05, "C29": 0.04, "C32": -0.08, "O34": -0.87}, "work_function_eV": {"the_layer_alone": 5.69, "with_it": 4.29}, "moment_of_the_cell_μB": 0.35, "wavenumbers_cm-1": "45i 28 34 42 44 52 62 72 89 106 117 140 144 211 228 236 266 304 374 389 398 416 426 434 451 475 495 501 507 570 573 598 610 714 731 744 773 785 793 801 826 840 855 874 887 914 916 945 953 976 988 994 996 1034 1043 1044 1066 1080 1081 1114 1145 1156 1163 1218 1231 1236 1242 1278 1291 1310 1312 1355 1367 1371 1390 1392 1395 1405 1424 1430 1442 1446 1462 1495 2567 2832 2910 2918 2922 2941 2949 2968 2972 2980 3006 3009 3019 3031 3062 3068 3075 3087", "to_the_nearest_spectators_Å": ["H11–O(l) 2.18", "H31–O(l) 2.58", "O34–O(l) 2.77"]}}, "notes": ["Some of the clean face's values are from a cell of another width.", "The clean face's top is no saddle."], "run_times": ["a search for a fragment's layers with the learned potential PET-MAD (137 atoms): 3,325 s on 16 vCPUs (AMD EPYC).", "anneals by molecular dynamics, and relaxations with a learned potential, and not DFT (108 atoms): 91 s on one shared H100.", "relaxations with a learned potential, and not DFT (108 atoms): 1 s on one shared H100.", "rev-vdW-DF2 relaxation of a slab in our DFT code, 4 runs (108 atoms): 76 to 169 s each on 16 vCPUs (AMD EPYC).", "rev-vdW-DF2 single point on a slab in our DFT code, with a search for lower electronic states, 3 runs (108 atoms): 48 to 780 s each on 16 vCPUs (AMD EPYC).", "a search for a fragment's poses with the learned potential PET-MAD (133 atoms): 677 s on 16 vCPUs (AMD EPYC).", "a search for a step's saddles with the learned potential PET-MAD, 2 runs (134 to 142 atoms): 5,594 to 7,939 s each on 16 vCPUs (AMD EPYC).", "a search for a fragment's poses among spectators with the learned potential PET-MAD (141 atoms): 672 s on 16 vCPUs (Intel Xeon).", "rev-vdW-DF2 search for a saddle and its ends in our DFT code, with the learned potential PET-MAD choosing the steps (142 atoms): 38,515 s on 16 vCPUs (Intel Xeon).", "r²SCAN+rVV10 single point on a slab in our DFT code, with a search for lower electronic states (108 atoms): 284 s on 16 vCPUs (AMD EPYC).", "optB88-vdW single point on a slab in our DFT code, with a search for lower electronic states (108 atoms): 93 s on 16 vCPUs (AMD EPYC).", "RPBE single point on a slab in our DFT code, with a search for lower electronic states (108 atoms): 75 s on 16 vCPUs (AMD EPYC).", "rev-vdW-DF2 relaxation of a held top in our DFT code, with the learned potential PET-MAD choosing the steps (142 atoms): 606 s on 16 vCPUs (AMD EPYC).", "rev-vdW-DF2 single point on a slab in our DFT code, with a search for lower electronic states (142 atoms): 1,328 s on 32 vCPUs (Intel Xeon).", "r²SCAN+rVV10 single point on a slab in our DFT code, with a search for lower electronic states (142 atoms): 691 s on 32 vCPUs (AMD EPYC).", "optB88-vdW single point on a slab in our DFT code, with a search for lower electronic states (142 atoms): 463 s on 32 vCPUs (AMD EPYC).", "RPBE single point on a slab in our DFT code, with a search for lower electronic states (142 atoms): 422 s on 32 vCPUs (AMD EPYC).", "rev-vdW-DF2 force constants of an adsorbate by finite differences in our DFT code, 6 runs (142 atoms): 2,403 to 7,347 s each on 16 vCPUs (AMD EPYC, Intel Xeon)."]}